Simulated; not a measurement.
{"formula": "C13H13AgN6O4", "space_group": "P-1", "property": "electric field gradients and quadrupole couplings", "method": {"name": "r²SCAN+rVV10", "program": "dft", "known_error": "In our tests on 74 crystals, 83 quadrupole couplings of various elements lay typically 10% from the measured ones, and within 25% four times in five, though small ones can be far off."}, "notes": ["The gradients are for atoms at rest. Vzz is the tensor's principal value of largest size. A coupling is the size of eQVzz/h, for the isotope's tabulated quadrupole moment Q (Stone, IAEA, INDC(NDS)-0833, 2021). A site's number counts its element's sites in the structure's order.", "Our tests had no ²H, and no ¹⁴N in a molecule. Where water or a CH₃, NH₃ or NH₄ group turns, a measured coupling is an average, and can be far smaller.", "The remaining notes are on the crystal's structure and ground state.", "r²SCAN+rVV10 puts Cu's and Ag's filled d levels too high, so such a compound's gap is typically 0.6 to 1.1 eV too narrow, and can close."], "caution": "Some of these results are doubtful; see the notes after them.", "structure": {"cell": {"a": 7.068, "b": 7.859, "c": 13.553, "alpha": 80.67, "beta": 78.21, "gamma": 72.59}, "sites": [["Ag", "2i", 0.0148, 0.477, 0.3973], ["C", "2i", 0.0642, 0.8416, 0.8757], ["C", "2i", 0.0889, 0.1293, 0.1929], ["C", "2i", 0.0954, 0.9368, 0.6325], ["C", "2i", 0.1034, 0.0938, 0.5708], ["C", "2i", 0.1202, 0.8318, 0.2996], ["C", "2i", 0.117, 0.6764, 0.9337], ["C", "2i", 0.151, 0.9754, 0.8834], ["C", "2i", 0.2399, 0.0825, 0.4774], ["C", "2i", 0.2538, 0.6458, -0.0006], ["C", "2i", 0.2899, 0.9437, 0.9482], ["C", "2i", 0.3267, 0.7627, 0.5291], ["C", "2i", 0.3418, 0.7789, 0.0066], ["C", "2i", 0.4284, 0.3286, 0.2641], ["O", "2i", 0.1002, 0.4234, 0.7707], ["O", "2i", 0.3426, 0.3462, 0.645], ["O", "2i", 0.4034, 0.1703, 0.3272], ["O", "2i", 0.4045, 0.2946, 0.7996], ["N", "2i", 0.0322, 0.7626, 0.386], ["N", "2i", 0.0486, 0.0131, 0.2852], ["N", "2i", 0.2011, 0.7671, 0.6141], ["N", "2i", 0.2555, 0.221, 0.4126], ["N", "2i", 0.2834, 0.3545, 0.7396], ["N", "2i", 0.3522, 0.9077, 0.4637], ["H", "2i", 0.0852, 0.2578, 0.2149], ["H", "2i", 0.0556, 0.57, 0.9246], ["H", "2i", 0.1099, 0.106, 0.8402], ["H", "2i", 0.2414, 0.0674, 0.1557], ["H", "2i", 0.2385, 0.7574, 0.246], ["H", "2i", 0.2892, 0.4025, 0.2349], ["H", "2i", 0.2951, 0.5163, 0.0436], ["H", "2i", 0.3557, 0.0498, 0.9526], ["H", "2i", 0.4214, 0.6357, 0.5048], ["H", "2i", 0.4512, 0.7527, 0.0567], ["H", "2i", 0.4546, 0.88, 0.3993], ["H", "2i", 0.472, 0.4148, 0.3057], ["H", "2i", 0.4523, 0.7174, 0.7982]], "relaxed_in": "r²SCAN+rVV10", "starting_structure": "a measured one from the Crystallography Open Database"}, "values": {"sites": {"Ag": {"Vzz_1e21_V_per_m2": 13.9, "asymmetry": 0.81}, "C1": {"Vzz_1e21_V_per_m2": 2.39, "asymmetry": 0.75}, "C2": {"Vzz_1e21_V_per_m2": 3.7, "asymmetry": 0.27}, "C3": {"Vzz_1e21_V_per_m2": -1.71, "asymmetry": 0.25}, "C4": {"Vzz_1e21_V_per_m2": -1.12, "asymmetry": 0.61}, "C5": {"Vzz_1e21_V_per_m2": -2.38, "asymmetry": 0.09}, "C6": {"Vzz_1e21_V_per_m2": 2.98, "asymmetry": 0.1}, "C7": {"Vzz_1e21_V_per_m2": 2.83, "asymmetry": 0.09}, "C8": {"Vzz_1e21_V_per_m2": -2.2, "asymmetry": 0.03}, "C9": {"Vzz_1e21_V_per_m2": 3.05, "asymmetry": 0.15}, "C10": {"Vzz_1e21_V_per_m2": 3.02, "asymmetry": 0.12}, "C11": {"Vzz_1e21_V_per_m2": -3.13, "asymmetry": 0.68}, "C12": {"Vzz_1e21_V_per_m2": 3.01, "asymmetry": 0.07}, "C13": {"Vzz_1e21_V_per_m2": 4.64, "asymmetry": 0.13}, "O1": {"Vzz_1e21_V_per_m2": 21.4, "asymmetry": 0.79, "isotope": "17O", "quadrupole_coupling_size_MHz": 13.3, "highest_NQR_line_MHz": 3.63}, "O2": {"Vzz_1e21_V_per_m2": 21.9, "asymmetry": 0.68, "isotope": "17O", "quadrupole_coupling_size_MHz": 13.6, "highest_NQR_line_MHz": 3.78}, "O3": {"Vzz_1e21_V_per_m2": -22.1, "asymmetry": 0.97, "isotope": "17O", "quadrupole_coupling_size_MHz": 13.7, "highest_NQR_line_MHz": 3.64}, "O4": {"Vzz_1e21_V_per_m2": 21.1, "asymmetry": 0.97, "isotope": "17O", "quadrupole_coupling_size_MHz": 13.1, "highest_NQR_line_MHz": 3.48}, "N1": {"Vzz_1e21_V_per_m2": -5.59, "asymmetry": 0.53, "Vzz_axis": "at 51° to its shortest bond (to C)", "isotope": "14N", "quadrupole_coupling_size_MHz": 2.76, "highest_NQR_line_MHz": 2.44}, "N2": {"Vzz_1e21_V_per_m2": -5.32, "asymmetry": 0.11, "Vzz_axis": "at 85° to its shortest bond (to C)", "isotope": "14N", "quadrupole_coupling_size_MHz": 2.63, "highest_NQR_line_MHz": 2.05}, "N3": {"Vzz_1e21_V_per_m2": -7.42, "asymmetry": 0.27, "Vzz_axis": "at 55° to its shortest bond (to C)", "isotope": "14N", "quadrupole_coupling_size_MHz": 3.67, "highest_NQR_line_MHz": 2.99}, "N4": {"Vzz_1e21_V_per_m2": 10.8, "asymmetry": 0.15, "Vzz_axis": "towards a neighbouring O", "isotope": "14N", "quadrupole_coupling_size_MHz": 5.32, "highest_NQR_line_MHz": 4.19}, "N5": {"Vzz_1e21_V_per_m2": 0.41, "asymmetry": 0.58, "Vzz_axis": "at 76° to its shortest bond (to O)", "isotope": "14N", "quadrupole_coupling_size_MHz": 0.203, "highest_NQR_line_MHz": 0.182}, "N6": {"Vzz_1e21_V_per_m2": -5.64, "asymmetry": 0.56, "Vzz_axis": "at 89° to the line to its nearest atom, an H", "isotope": "14N", "quadrupole_coupling_size_MHz": 2.79, "highest_NQR_line_MHz": 2.48}, "H1": {"Vzz_1e21_V_per_m2": 2.68, "asymmetry": 0.08, "isotope": "2H", "quadrupole_coupling_size_MHz": 0.185, "highest_NQR_line_MHz": 0.143}, "H2": {"Vzz_1e21_V_per_m2": 2.82, "asymmetry": 0.08, "isotope": "2H", "quadrupole_coupling_size_MHz": 0.195, "highest_NQR_line_MHz": 0.15}, "H3": {"Vzz_1e21_V_per_m2": 2.84, "asymmetry": 0.07, "isotope": "2H", "quadrupole_coupling_size_MHz": 0.196, "highest_NQR_line_MHz": 0.151}, "H4": {"Vzz_1e21_V_per_m2": 2.67, "asymmetry": 0.08, "isotope": "2H", "quadrupole_coupling_size_MHz": 0.184, "highest_NQR_line_MHz": 0.142}, "H5": {"Vzz_1e21_V_per_m2": 2.81, "asymmetry": 0.13, "isotope": "2H", "quadrupole_coupling_size_MHz": 0.194, "highest_NQR_line_MHz": 0.152}, "H6": {"Vzz_1e21_V_per_m2": 2.64, "asymmetry": 0.09, "isotope": "2H", "quadrupole_coupling_size_MHz": 0.182, "highest_NQR_line_MHz": 0.141}, "H7": {"Vzz_1e21_V_per_m2": 2.89, "asymmetry": 0.06, "isotope": "2H", "quadrupole_coupling_size_MHz": 0.2, "highest_NQR_line_MHz": 0.153}, "H8": {"Vzz_1e21_V_per_m2": 2.89, "asymmetry": 0.05, "isotope": "2H", "quadrupole_coupling_size_MHz": 0.2, "highest_NQR_line_MHz": 0.153}, "H9": {"Vzz_1e21_V_per_m2": 2.86, "asymmetry": 0.07, "isotope": "2H", "quadrupole_coupling_size_MHz": 0.197, "highest_NQR_line_MHz": 0.152}, "H10": {"Vzz_1e21_V_per_m2": 2.79, "asymmetry": 0.06, "isotope": "2H", "quadrupole_coupling_size_MHz": 0.193, "highest_NQR_line_MHz": 0.148}, "H11": {"Vzz_1e21_V_per_m2": 3.16, "asymmetry": 0.13, "isotope": "2H", "quadrupole_coupling_size_MHz": 0.218, "highest_NQR_line_MHz": 0.171}, "H12": {"Vzz_1e21_V_per_m2": 2.7, "asymmetry": 0.09, "isotope": "2H", "quadrupole_coupling_size_MHz": 0.186, "highest_NQR_line_MHz": 0.144}, "H13": {"Vzz_1e21_V_per_m2": 2.76, "asymmetry": 0.09, "isotope": "2H", "quadrupole_coupling_size_MHz": 0.191, "highest_NQR_line_MHz": 0.147}}}, "ground_state": {"method": "r²SCAN+rVV10", "program": "dft", "energy_above_hull_meV_per_atom": 372, "magnetic_order": "none"}, "notes_on_the_results": {"notes": ["By Löwdin's projections, N3's p orbital along the axis of Vzz holds 1.58 electrons, and the two across it 1.19 each on average; N4's p orbital along the axis of Vzz holds 0.91 electrons, and the two across it 1.44 each on average; N6's p orbital along the axis of Vzz holds 1.54 electrons, and the two across it 1.25 each on average. These counts move charge from anions to cations, so they compare only between sites with like neighbours, and to about 0.03 electron. In our tests such counts followed large changes of a gradient, but not always those of about 10%.", "Where the asymmetry is near 1, Vzz's sign and axis say little."]}, "run_times": {"this_property": ["r²SCAN+rVV10 single point with electric field gradients (74 atoms, 60 k-points): 32 s on 16 vCPUs (Intel Xeon).", "r²SCAN+rVV10 single point (74 atoms, 60 k-points): 40 s on 16 vCPUs (AMD EPYC).", "Together these used 19 vCPU-minutes."]}}